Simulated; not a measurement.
{"formula": "CsLiCeS3", "space_group": "P2_1/m", "property": "relaxed structure and formation energy", "method": {"name": "r²SCAN+rVV10", "program": "dft", "known_error": "On compounds with a large volume per atom in our tests, it missed measured formation enthalpies by 0.06 eV per atom and volumes by 1.7% on average. Its competing phases and elements may have used any of our builds. Put on one zero, their energies agreed within 0.13 meV per atom in nine of ten, but about one magnetic run in fifty ended in another state."}, "notes": ["A learned potential took the relaxation's first steps, and DFT finished it. No distortion of lower symmetry was looked for, except any that an order of spins or orbitals brings, so the crystal may be unstable against one.", "The hull is built from a list of measured and predicted phases of these elements, in the same method. Most of those were relaxed by a learned potential and then loosely by DFT, which in a few left the potential's cell as it was.", "A label such as S1 counts that element's sites, in the structure's order.", "The formation energy is relative to bcc Cs, bcc Li, fcc Ce and orthorhombic S₈.", "Our list of phases has no other structure of this formula, so none was compared.", "r²SCAN leaves the 4f electron of trivalent Ce at the Fermi level, which can make an insulator a metal. A partly filled 4f shell has several states in r²SCAN, and a calculation can end in one that is up to 0.1 eV per atom above the lowest.", "The gap in r²SCAN+rVV10 is typically 20 to 30% too narrow, by our tests."], "caution": "Some of these results are doubtful; see the notes after them.", "structure": {"cell": {"a": 9.105, "b": 4.166, "c": 9.547, "beta": 109.12}, "sites": [["Cs", "2e", 0.2165, 0.25, 0.2613], ["Li", "2e", 0.0783, 0.25, 0.5965], ["Ce", "2e", 0.6818, 0.25, 0.1543], ["S", "2e", 0.133, 0.25, 0.8648], ["S", "2e", 0.5233, 0.25, 0.8512], ["S", "2e", 0.8067, 0.25, 0.4445]], "relaxed_in": "r²SCAN+rVV10", "before_relaxation": {"source": "a calculated one from the Alexandria database", "space_group": "P2_1/m", "cell": {"a": 9.281, "b": 4.208, "c": 9.655, "beta": 109.62}, "sites": [["Cs", "2e", 0.2136, 0.25, 0.2587], ["Li", "2e", 0.0798, 0.25, 0.596], ["Ce", "2e", 0.6796, 0.25, 0.1556], ["S", "2e", 0.1393, 0.25, 0.8632], ["S", "2e", 0.5222, 0.25, 0.8529], ["S", "2e", 0.8081, 0.25, 0.4451]]}}, "values": {"formation_energy_eV_per_atom": -1.821, "energy_above_hull_meV_per_atom": 18, "cohesive_energy_eV_per_atom": 4.48, "band_gap_eV": 1.29, "gap_is_direct": true, "least_direct_gap_eV": 1.29, "density_g_per_cm3": 3.65, "volume_Å3_per_atom": 28.51, "magnetic_order": "none", "dimensions_of_bonding": 3, "is_polar": false, "nearest_neighbours_Å": {"Li–S": 2.42, "Ce–S": 2.63, "Cs–S": 3.56}, "neighbours": {"Cs": "7 S at 3.56 to 3.66 Å", "Li": "4 S (3 at 2.42 and 1 at 2.44 Å) [LiS₄ tetrahedron, angles 103 to 119°]", "Ce": "6 S at 2.63 to 2.79 Å [CeS₆ octahedron, angles 82 to 100°]", "S1": "1 Li at 2.44 Å, 2 Ce at 2.72 Å and 3 Cs (1 at 3.61 and 2 at 3.66 Å)", "S2": "3 Ce (1 at 2.78 and 2 at 2.79 Å) and 2 Cs at 3.57 Å", "S3": "3 Li at 2.42 Å, 1 Ce at 2.63 Å and 2 Cs at 3.56 Å"}, "shortest_distances_of_other_pairs_Å": {"Li–Li": 2.84, "Li–Ce": 3.37, "Cs–Li": 3.8}, "lowest_mixture_of_other_formulas": [{"formula": "Cs2Li2CeS4", "space_group": "C2/m", "share_of_atoms": 0.688, "formation_energy_eV_per_atom": -1.754, "structure_is_from": "Alexandria"}, {"formula": "Ce3S5", "space_group": "Pnma", "share_of_atoms": 0.167, "formation_energy_eV_per_atom": -2.321, "structure_is_by_analogy": true}, {"formula": "CsCe2S6", "space_group": "Amm2", "share_of_atoms": 0.125, "formation_energy_eV_per_atom": -1.72, "structure_is_by_analogy": true}, {"formula": "Li2S", "space_group": "Fm-3m", "share_of_atoms": 0.021, "formation_energy_eV_per_atom": -1.511, "structure_is_from": "the Materials Project"}], "energy_above_that_mixture_meV_per_atom": 18}, "notes_on_the_results": {"notes": ["Through its 4 S, Li shares edges with 2 Li and 2 Ce, and corners with 2 Li (Li–S–Li 119°) and 1 Ce. Through its 6 S, Ce shares edges with 2 Li and 4 Ce, and a corner with 1 Li. That count leaves out Cs.", "The relaxed crystal is itself among the listed phases, one from Alexandria.", "No moments survive from a start with parallel spins.", "The band gap is direct, at Γ.", "Its Ce comes out tetravalent, with no moment, which is doubtful in a compound without N, O, F or Cl: in our tests Ce was trivalent in all 30 such compounds that had a gap and a measured structure, though most of their formulas ask for that. So the real crystal, if it exists, may have moments on Ce, and then a narrower gap or none, whatever the method's usual error."]}, "run_times": {"relaxation_and_ground_state": ["The learned potential PET-MAD, first guess at the structure, which DFT may not use (12 atoms): 14 s on 4 vCPUs (AMD EPYC).", "r²SCAN+rVV10 single point (12 atoms, 32 k-points, spin-polarised): 25 s on 4 vCPUs (Intel Xeon).", "r²SCAN+rVV10 single point (12 atoms, 120 k-points): 14 s on 16 vCPUs (Intel Xeon).", "r²SCAN+rVV10 relaxation (12 atoms, 32 k-points, 7 steps): 7 s on 16 vCPUs (AMD EPYC).", "r²SCAN+rVV10 single point with band energies (12 atoms, 32 k-points, bands at 84 k-points): 7 s on 16 vCPUs (AMD EPYC).", "r²SCAN+rVV10 single point with band energies (12 atoms, 32 k-points, bands at 5 k-points): 13 s on 4 vCPUs (Intel Xeon).", "Together these used 11 vCPU-minutes."]}}